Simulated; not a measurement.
{"formula": "La2ZnTi2O8", "space_group": "P-4m2", "property": "phonon spectrum", "method": {"name": "harmonic phonons by finite displacements in r²SCAN", "program": "The DFT code for the forces and phonopy 4.13 for the interpolation, with our own scripts for the force constants and sums", "known_error": "In our tests of r²SCAN on insulators without moments, the highest optical frequency at Γ, without any longitudinal shift, was typically 1.3% from the measured one (91 crystals) and the entropy at 298 K 1.2% (62), with nine in ten within about 6 and 4%, but one soft polar mode was 30% too low."}, "notes": ["The force constants are from frozen waves at 8 distinct wavevectors, on a superlattice that is at least 10 Å across.", "The LO–TO splitting is from Born charges and ε∞ found by perturbation theory with r²SCAN.", "The sums over the modes are given whether or not the crystal survives to each temperature, and leave out anharmonicity and thermal expansion.", "An instability between the calculated wavevectors could be missed, as could a weak one to a uniform strain.", "The Debye temperature is that of a Debye spectrum with the same mean frequency, and can lie far from the usual one, which rests on the sound waves.", "The dispersion's lines are in the reciprocal axes of the conventional cell, and run from Γ up to the wave that doubles the primitive cell. A point with * is interpolated, which is least sure for the lowest branches, and can make a real mode imaginary. At ζ = 0 the longitudinal modes have their shift for that direction.", "The remaining notes are on the crystal's structure and ground state.", "The gap in r²SCAN is typically 20 to 30% too narrow, by our tests."], "structure": {"cell": {"a": 3.69, "c": 12.695}, "sites": [["La", "2g", 0, 0.5, 0.3844], ["Zn", "1a", 0, 0, 0], ["Ti", "2g", 0, 0.5, 0.7942], ["O", "2e", 0, 0, 0.2454], ["O", "2f", 0.5, 0.5, 0.2502], ["O", "2g", 0, 0.5, 0.5741], ["O", "2g", 0, 0.5, 0.9353]], "relaxed_in": "r²SCAN", "starting_structure": "a calculated one from the Materials Project"}, "values": {"has_imaginary_modes": false, "highest_frequency_cm-1": 846, "optical_frequencies_at_gamma_cm-1": [70, 70, 90, 90, 137, 144, 147, 147, 168, 168, 195, 195, 220, 234, 240, 240, 258, 258, 292, 293, 296, 296, 308, 308, 389, 394, 428, 428, 526, 531, 587, 587, 602, 602, 758, 846], "frequencies_at_zone_boundary_cm-1": {"Z": [33, 33, 55, 55, 59, 90, 94, 94, 147, 147, 168, 168, 190, 196, 196, 215, 237, 237, 256, 261, 261, 292, 293, 296, 296, 308, 308, 389, 428, 428, 526, 532, 538, 587, 587, 602, 602, 844, 846], "X": [91, 92, 95, 95, 106, 135, 142, 150, 169, 186, 191, 198, 199, 226, 241, 254, 255, 267, 283, 284, 305, 361, 373, 380, 399, 410, 414, 415, 422, 438, 457, 528, 538, 548, 555, 705, 705, 773, 794], "R": [91, 95, 95, 99, 115, 127, 133, 150, 167, 173, 191, 197, 217, 237, 242, 254, 255, 267, 270, 278, 311, 361, 372, 378, 399, 410, 415, 422, 422, 436, 453, 528, 538, 548, 555, 705, 705, 773, 794], "M": [99, 110, 127, 132, 134, 140, 140, 166, 166, 178, 179, 186, 186, 199, 246, 256, 256, 258, 262, 307, 318, 343, 361, 371, 371, 379, 442, 445, 453, 471, 484, 484, 516, 542, 542, 705, 705, 839, 839], "A": [110, 114, 118, 125, 137, 140, 140, 166, 166, 178, 184, 186, 186, 188, 241, 254, 255, 255, 283, 300, 311, 350, 356, 371, 371, 381, 443, 444, 452, 472, 484, 484, 516, 542, 542, 705, 705, 839, 839]}, "dispersion_cm-1": {"(ζ, 0, 0)": {"ζ = 0": [0, 0, 0, 70, 70, 90, 90, 137, 144, 147, 148, 168, 176, 195, 220, 220, 234, 240, 240, 258, 258, 292, 293, 297, 304, 308, 389, 394, 408, 428, 493, 527, 531, 587, 594, 602, 757, 758, 846], "ζ = 1/4*": [69, 77, 82, 90, 97, 99, 132, 154, 154, 168, 187, 191, 196, 214, 218, 229, 255, 264, 270, 272, 296, 313, 320, 337, 340, 354, 386, 419, 426, 444, 473, 509, 523, 570, 587, 644, 756, 789, 810], "ζ = 1/2": [91, 92, 95, 95, 106, 135, 142, 150, 169, 186, 191, 198, 199, 226, 241, 254, 255, 267, 283, 284, 305, 361, 373, 380, 399, 410, 414, 415, 422, 438, 457, 528, 538, 548, 555, 705, 705, 773, 794]}, "(ζ, ζ, 0)": {"ζ = 0": [0, 0, 0, 70, 70, 90, 90, 137, 144, 147, 148, 168, 176, 195, 220, 220, 234, 240, 240, 258, 258, 292, 293, 297, 304, 308, 389, 394, 408, 428, 493, 527, 531, 587, 594, 602, 757, 758, 846], "ζ = 1/4": [86, 93, 99, 106, 111, 125, 142, 150, 164, 172, 197, 206, 214, 219, 243, 246, 258, 267, 278, 293, 311, 312, 339, 348, 354, 360, 389, 405, 444, 462, 470, 514, 529, 542, 543, 672, 759, 815, 820], "ζ = 1/2": [99, 110, 127, 132, 134, 140, 140, 166, 166, 178, 179, 186, 186, 199, 246, 256, 256, 258, 262, 307, 318, 343, 361, 371, 371, 379, 442, 445, 453, 471, 484, 484, 516, 542, 542, 705, 705, 839, 839]}, "(0, 0, ζ)": {"ζ = 0": [0, 0, 0, 70, 70, 90, 90, 144, 145, 147, 147, 168, 168, 195, 195, 234, 240, 240, 251, 258, 258, 292, 293, 297, 297, 308, 308, 389, 428, 428, 526, 531, 538, 587, 587, 602, 602, 844, 846], "ζ = 1/4*": [21, 21, 35, 63, 63, 92, 92, 113, 147, 147, 168, 168, 173, 195, 195, 226, 238, 238, 254, 259, 259, 292, 293, 296, 296, 308, 308, 389, 428, 428, 526, 531, 538, 587, 587, 602, 602, 844, 846], "ζ = 1/2": [33, 33, 55, 55, 59, 90, 94, 94, 147, 147, 168, 168, 190, 196, 196, 215, 237, 237, 256, 261, 261, 292, 293, 296, 296, 308, 308, 389, 428, 428, 526, 532, 538, 587, 587, 602, 602, 844, 846]}}, "density_of_states": {"bin_width_cm-1": 50, "percent_of_modes": [0, 7, 12, 12, 10, 12, 8, 7, 9, 4, 8, 2, 1, 2, 2, 2, 4]}, "mean_frequency_cm-1": 333, "mean_frequency_by_element_cm-1": {"La": 143, "Zn": 157, "Ti": 349, "O": 399}, "debye_temperature_of_the_mean_frequency_K": 640, "widest_gap_cm-1": 0, "zero_point_energy_meV_per_atom": 62.0, "vibrational_free_energy_meV_per_atom": {"50 K": 62, "100 K": 60, "200 K": 50, "298 K": 33, "600 K": -58, "1000 K": -235}, "vibrational_entropy_J_per_K_mol_atoms": {"50 K": 1.3, "100 K": 5.1, "200 K": 13.7, "298 K": 20.8, "600 K": 36.1, "1000 K": 48.3}, "isochoric_heat_capacity_J_per_K_mol_atoms": {"50 K": 3.0, "100 K": 8.6, "200 K": 16.1, "298 K": 19.7, "600 K": 23.3, "1000 K": 24.3}, "isochoric_specific_heat_at_298_K_J_per_g_K": 0.451, "mean_on_site_force_constant_N_per_m": {"La": 207, "Zn": 122, "Ti": 437, "O": 184}, "rms_displacement_along_one_axis_at_298_K_Å": {"La": 0.07, "Zn": 0.091, "Ti": 0.067, "O": 0.088}, "rms_displacement_along_one_axis_at_0_K_Å": {"La": 0.032, "Zn": 0.045, "Ti": 0.038, "O": 0.058}, "rms_displacement_by_axis_at_298_K_Å": {"La": {"c": 0.073, "perpendicular to c": 0.068}, "Zn": {"c": 0.096, "perpendicular to c": 0.088}, "Ti": {"c": 0.08, "perpendicular to c": 0.059}, "O": {"c": 0.094, "perpendicular to c": 0.085}}}, "ground_state": {"method": "r²SCAN", "program": "dft", "energy_above_hull_meV_per_atom": 90, "magnetic_order": "none"}, "notes_on_the_results": {"notes": ["The optical frequencies at Γ are without the shift of the longitudinal modes, which takes none above the highest.", "The zone's boundary is listed only where a wave doubles the cell. The softest mode there has 62% of its kinetic energy on La, 19% on O and 13% on Ti, and moves the atoms mostly perpendicular to c.", "The spectrum has no gap wider than 6 cm⁻¹."]}, "run_times": {"this_property": ["r²SCAN single point, 15 runs (13 atoms, 128 k-points): 22 to 47 s each on 4 vCPUs (Intel Xeon), summing to 10 min.", "r²SCAN single point, 65 runs: from 9 s (26 atoms, 64 k-points) to 74 s (52 atoms, 32 k-points) on 16 vCPUs, summing to 27 min.", "r²SCAN DFPT permittivity and Born charges with their ground state (13 atoms, 100 k-points, further k-points of its own for the field's response): 5 s on 16 vCPUs (AMD EPYC).", "phonopy, phonon spectrum and thermal properties from given force constants (13 atoms): 2 s on 4 vCPUs (AMD EPYC).", "phonopy, phonon density of states from given force constants (13 atoms): 1 s on 4 vCPUs (AMD EPYC).", "phonopy, phonon dispersion from given force constants (13 atoms): 1 s on 4 vCPUs (AMD EPYC).", "Together these used 7.8 vCPU-hours."]}}